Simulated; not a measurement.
{"material": "amorphous Al₅₄Zr₂₀Sr₁₆Y₁₀ oxynitride with 44% N", "family": "amorphous high-κ oxides", "design": {"base": "Al", "second": "Y", "second_percent": 10, "third": "Sr", "third_percent": 16, "fourth": "Zr", "fourth_percent": 20, "nitrogen": 44}, "nominal_atomic_percent": {"Al": 24.04, "N": 24.41, "O": 31.07, "Sr": 7.12, "Y": 4.45, "Zr": 8.91}, "method": "One cell of this glass, which learned potentials quenched from the melt and DFT then relaxed. One cell's values scatter about the glass's. Springs kept the hot anions from pairing. So fast a quench leaves more disorder than a real glass has, and the composition may really crystallise or unmix. VASP then calculated the cells in r²SCAN+rVV10 at one k-point, without spin. A cell counts as relaxed if no force is over 0.15 eV/Å. A learned potential proposes how the ions follow a strain or a field, and directions in which it slides are pinned. That can leave one cell's modulus a fifth too high. The moduli are Voigt's averages, an upper bound. Neighbours are counted within 1.32 times the cation's usual distance to its three nearest anions, and their means are over the cations. The mean bond length averages each kind of bond's median. The formation energy is from the elements' crystals and molecules, whose runs had their own cutoff and k-meshes, with no correction. The electrons' responses are plain r²SCAN's. The spectrum is of independent electrons on a finer mesh, with the empty bands raised by HSE06's shift. Tauc's line is fitted where α is 30,000 to 200,000 per cm, and no gap is given where it ends well below the cells' lowest transitions. The index is at 633 nm, from ε∞ in a finite field, with that spectrum's dispersion.", "check_against_measurements": {"summary": "Against measurements on dense films and bulk glasses of oxides and oxynitrides, this method's mean error, and its root-mean-square error in a change, were: density 1% low and 5% (45 cases); Young's modulus 18% low and 21% (29 cases); index 1% high and 3% (34 cases); dielectric constant κ 3% low and 37% (76 cases); Tauc gap 13% low and 23% (31 cases, and 1 with no value). Over amorphous materials of all sorts, they were 1% high and 2% for 50 bond lengths, and 1% high and 13% for 53 coordination numbers. No formation energy or thermal conductivity was compared.", "properties": {"density": {"bar": "met", "least_change_taken_as_resolved": "12%"}, "Young's modulus": {"bar": "missed, with an error in a change of 21% (23% among films), against a bar of 11% and 64% for predicting no change", "least_change_taken_as_resolved": "26%"}, "refractive index": {"bar": "missed, with an error in a change of 4.1% among films, against a bar of 3.5% and 19% for predicting no change", "least_change_taken_as_resolved": "7%"}, "dielectric constant κ": {"bar": "missed, with an error in a change of 37% (45% among films), against a bar of 15% and 90% for predicting no change", "least_change_taken_as_resolved": "57%"}, "Tauc gap": {"bar": "missed, with an error in a change of 23%, against a bar of 9% and 39% for predicting no change", "least_change_taken_as_resolved": "26%"}, "mean bond length": {"bar": "missed, with an error in a change of 2.7% among films, against a bar of 2% and 22% for predicting no change", "least_change_taken_as_resolved": "4%"}, "mean coordination number": {"bar": "missed, with an error in a change of 13% (15% among films), against a bar of 10% and 69% for predicting no change", "least_change_taken_as_resolved": "17%"}}}, "atoms_in_the_cell": {"Al": 24, "N": 24, "O": 31, "Sr": 7, "Y": 4, "Zr": 9}, "density_g_per_cm3": 4.057, "youngs_modulus_gpa": 114.825, "mean_coordination": 4.841, "mean_bond_length_angstrom": 2.12, "formation_energy_ev_per_atom": -2.459, "static_dielectric_constant": 12.945, "refractive_index": 2.075, "tauc_gap_ev": 3.581, "bulk_modulus_gpa": 100.927, "shear_modulus_gpa": 43.813, "electronic_dielectric_constant": 4.105, "hse06_gap_between_levels_at_gamma_ev": 3.492, "failures": [], "structure_from_the_learned_potential": {"cubic_cell_side_angstrom": 11.035, "positions_angstrom": {"Al": [[0.839, 1.659, 0.729], [5.375, 1.953, 1.772], [4.142, 5.782, 9.497], [6.177, 3.63, 0.072], [2.676, 5.881, 1.772], [1.115, 0.455, 3.865], [4.008, 4.697, 4.443], [10.427, 6.075, 8.655], [3.878, 7.677, 4.009], [10.576, 5.94, 0.214], [1.071, 1.753, 6.486], [2.578, 2.86, 2.207], [10.193, 10.487, 6.275], [0.535, 9.508, 0.567], [3.168, 10.27, 5.032], [8.347, 7.061, 1.437], [1.851, 6.946, 10.463], [4.928, 9.09, 9.086], [9.626, 3.169, 9.542], [10.064, 4.124, 6.628], [4.926, 11.021, 7.415], [1.083, 8.424, 3.342], [6.625, 7.882, 3.377], [9.507, 0.313, 10.727]], "N": [[6.638, 3.253, 1.858], [2.118, 9.948, 3.541], [9.081, 2.964, 7.736], [5.562, 8.98, 10.85], [5.76, 5.256, 10.347], [5.617, 3.438, 4.864], [10.474, 10.991, 4.497], [7.373, 8.166, 5.069], [3.736, 10.489, 8.685], [7.676, 3.194, 10.057], [7.835, 0.133, 9.927], [10.382, 1.948, 10.711], [2.263, 0.98, 5.293], [9.85, 4.899, 9.953], [8.941, 0.276, 1.46], [3.299, 3.818, 5.96], [7.819, 7.035, 10.699], [6.835, 6.4, 2.304], [5.647, 1.801, 7.626], [4.868, 11.021, 5.476], [2.867, 4.498, 2.943], [4.774, 6.296, 4.781], [0.262, 5.47, 7.168], [6.101, 9.47, 7.563]], "O": [[2.498, 7.317, 2.86], [2.167, 2.767, 0.503], [1.066, 1.823, 2.602], [0.216, 7.418, 4.53], [0.073, 7.139, 9.915], [1.217, 5.839, 0.766], [4.91, 2.427, 0.151], [9.129, 3.442, 3.152], [8.86, 6.65, 7.981], [3.591, 6.427, 0.264], [4.657, 7.328, 8.686], [6.471, 5.372, 7.504], [9.081, 4.977, 5.362], [0.112, 3.034, 5.691], [2.376, 6.115, 8.97], [8.486, 10.998, 6.739], [3.963, 4.241, 8.544], [3.928, 1.841, 2.829], [3.425, 8.559, 5.532], [9.796, 6.183, 1.748], [7.674, 0.01, 4.044], [10.922, 8.967, 2.105], [5.037, 8.544, 2.982], [1.916, 8.621, 10.96], [1.633, 2.547, 8.017], [0.193, 0.447, 7.243], [10.357, 9.849, 10.359], [10.411, 8.848, 6.922], [5.727, 0.257, 1.623], [1.411, 0.028, 0.476], [7.851, 8.749, 2.11]], "Sr": [[3.482, 1.933, 9.539], [0.045, 4.773, 3.652], [1.529, 7.654, 6.694], [3.609, 9.915, 1.399], [8.883, 1.94, 5.069], [1.328, 10.399, 8.982], [8.547, 8.941, 8.817]], "Y": [[7.183, 4.556, 3.593], [9.374, 7.113, 5.791], [5.636, 7.275, 6.634], [8.671, 2.536, 1.343]], "Zr": [[7.672, 5.404, 9.347], [9.208, 10.189, 3.04], [6.912, 10.124, 5.684], [7.549, 1.654, 8.518], [5.838, 6.979, 0.478], [4.19, 1.862, 4.901], [6.983, 10.247, 0.613], [5.331, 3.791, 6.958], [2.107, 4.369, 7.54]]}}, "structure_relaxed_by_dft": {"cubic_cell_side_angstrom": 11.02, "positions_angstrom": {"Al": [[0.834, 1.672, 0.733], [5.382, 1.932, 1.761], [4.135, 5.771, 9.486], [6.152, 3.614, 0.055], [2.672, 5.867, 1.774], [1.122, 0.456, 3.874], [4.023, 4.701, 4.444], [10.409, 6.08, 8.638], [3.878, 7.682, 4.002], [10.561, 5.929, 0.205], [1.053, 1.749, 6.482], [2.581, 2.854, 2.208], [10.174, 10.471, 6.272], [0.538, 9.5, 0.569], [3.169, 10.256, 5.044], [8.326, 7.059, 1.427], [1.851, 6.942, 10.454], [4.923, 9.075, 9.078], [9.616, 3.165, 9.516], [10.039, 4.11, 6.61], [4.925, 11.009, 7.413], [1.089, 8.405, 3.33], [6.607, 7.876, 3.368], [9.502, 0.317, 10.715]], "N": [[6.605, 3.272, 1.852], [2.118, 9.927, 3.557], [9.066, 2.946, 7.714], [5.537, 8.977, 10.851], [5.748, 5.241, 10.328], [5.594, 3.437, 4.869], [10.463, 10.969, 4.499], [7.377, 8.154, 5.054], [3.727, 10.467, 8.675], [7.666, 3.205, 10.041], [7.831, 0.133, 9.916], [10.364, 1.954, 10.695], [2.268, 0.981, 5.312], [9.837, 4.894, 9.922], [8.938, 0.282, 1.461], [3.293, 3.869, 5.975], [7.807, 7.049, 10.67], [6.809, 6.401, 2.282], [5.647, 1.793, 7.612], [4.865, 11.011, 5.475], [2.884, 4.487, 2.945], [4.8, 6.302, 4.744], [0.245, 5.456, 7.15], [6.095, 9.456, 7.558]], "O": [[2.505, 7.304, 2.859], [2.166, 2.778, 0.506], [1.071, 1.823, 2.606], [0.222, 7.387, 4.515], [0.079, 7.133, 9.896], [1.21, 5.825, 0.768], [4.943, 2.354, 0.115], [9.114, 3.442, 3.136], [8.845, 6.643, 7.957], [3.581, 6.406, 0.261], [4.671, 7.314, 8.684], [6.443, 5.363, 7.497], [9.05, 4.963, 5.351], [0.089, 3.015, 5.667], [2.376, 6.132, 8.945], [8.471, 10.968, 6.731], [3.941, 4.213, 8.569], [3.927, 1.814, 2.809], [3.446, 8.546, 5.545], [9.765, 6.166, 1.733], [7.663, 0.014, 4.038], [10.906, 8.958, 2.107], [5.034, 8.579, 3.008], [1.924, 8.612, 10.966], [1.614, 2.539, 8.006], [0.178, 0.446, 7.24], [10.339, 9.837, 10.351], [10.407, 8.83, 6.916], [5.767, 0.244, 1.651], [1.406, 0.041, 0.469], [7.853, 8.73, 2.115]], "Sr": [[3.44, 1.9, 9.545], [0.049, 4.754, 3.653], [1.539, 7.629, 6.672], [3.619, 9.95, 1.401], [8.84, 1.942, 5.046], [1.314, 10.361, 8.954], [8.551, 8.934, 8.789]], "Y": [[7.167, 4.568, 3.583], [9.371, 7.095, 5.779], [5.627, 7.274, 6.614], [8.642, 2.549, 1.323]], "Zr": [[7.659, 5.404, 9.333], [9.205, 10.171, 3.038], [6.899, 10.103, 5.67], [7.539, 1.653, 8.513], [5.817, 6.971, 0.466], [4.192, 1.85, 4.884], [6.993, 10.216, 0.605], [5.308, 3.78, 6.975], [2.092, 4.372, 7.556]]}}, "run_times": ["melt and quench on the learned potential PET-MAD-S 1.6 (with VASP's single points, to correct its pressure), 6 runs (99 to 101 atoms): 8,037 to 12,166 s each on 4 vCPUs (AMD EPYC).", "r²SCAN+rVV10 relaxation in VASP, 6 runs (99 to 101 atoms): 272 to 902 s each on 16 vCPUs (AMD EPYC).", "r²SCAN response to a field in VASP, 4 runs (99 to 101 atoms): 920 to 1,903 s each on 16 vCPUs (AMD EPYC, Intel Xeon).", "r²SCAN+rVV10 force constants in VASP, 4 runs (99 to 101 atoms): 512 to 1,070 s each on 16 vCPUs (AMD EPYC, Intel Xeon).", "r²SCAN+rVV10 elastic constants in VASP, 6 runs (99 to 101 atoms): 648 to 1,499 s each on 16 vCPUs (AMD EPYC, Intel Xeon).", "HSE06 levels in VASP, 4 runs (99 to 101 atoms): 155 to 515 s each on 16 vCPUs (AMD EPYC, Intel Xeon).", "r²SCAN optical spectrum in VASP, 4 runs (99 to 101 atoms): 448 to 780 s each on 16 vCPUs (AMD EPYC, Intel Xeon)."]}